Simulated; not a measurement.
{"formula": "Ir2B", "space_group": "P6_3/mmc", "property": "relaxed structure and formation energy", "method": {"name": "r²SCAN", "program": "our DFT code", "known_error": "On alloys and other crystals with few anions or none in our tests, it missed measured formation enthalpies by 0.05 eV per atom and volumes by 1.5% on average. Its competing phases and elements may have used one too. Put on one zero, their energies agreed within 0.13 meV per atom in nine of ten, but about one magnetic run in fifty ended in another state."}, "notes": ["A learned potential took the relaxation's first steps, and DFT finished it. No distortion of lower symmetry was looked for, except any that an order of spins or orbitals brings, so the crystal may be unstable against one.", "The values with spin–orbit coupling rest on a further run, with no atom moved. All the others leave it out. In our tests on six compounds, our DFT code and VASP differed by 0.01 eV per atom on average in the coupling's effect on the formation energy.", "The hull is built from a list of measured and predicted phases of these elements, in the same method. Most of those were relaxed by a learned potential and then loosely by DFT, which in a few left the potential's cell as it was.", "In our tests the cohesive energies of 22 transition metals missed by 0.4 eV per atom on average, and a compound carries its elements' errors in proportion.", "The states at the Fermi level are averaged over about 0.1 eV.", "The formation energy is relative to fcc Ir and α-rhombohedral B."], "values": {"formation_energy_eV_per_atom": -0.155, "energy_above_hull_meV_per_atom": 47, "cohesive_energy_eV_per_atom": 6.97, "band_gap_eV": 0.0, "states_at_fermi_level_per_eV_per_atom": 0.6, "unenhanced_sommerfeld_coefficient_mJ_per_K2_per_mol_of_atoms": 1.42, "density_g_per_cm3": 18.48, "volume_Å3_per_atom": 11.84, "magnetic_order": "none", "formation_energy_with_spin_orbit_eV_per_atom": -0.143, "band_gap_with_spin_orbit_eV": 0.0, "states_at_fermi_level_with_spin_orbit_per_eV_per_atom": 0.62, "dimensions_of_bonding": 3, "is_polar": false, "nearest_neighbours_Å": {"Ir–B": 2.17}, "neighbours": {"Ir": "3 B at 2.17 Å and 10 Ir (6 at 2.77, 3 at 2.89 and 1 at 2.95 Å)", "B": "6 Ir at 2.17 Å [BIr₆ trigonal prism]"}, "lowest_mixture_of_other_formulas": [{"formula": "Ir4B3", "space_group": "Fmm2", "share_of_atoms": 0.778, "formation_energy_eV_per_atom": -0.26, "structure_is_from": "our own calculations"}, {"formula": "Ir", "share_of_atoms": 0.222}], "energy_above_that_mixture_meV_per_atom": 47}, "structure": {"cell": {"a": 2.765, "c": 10.727}, "sites": [["Ir", "4f", "1/3", "2/3", 0.6124], ["B", "2c", "1/3", "2/3", 0.25]], "relaxed_in": "r²SCAN", "before_relaxation": {"source": "a calculated one, made by putting other elements into a structure from the Materials Project or the Crystallography Open Database and relaxing it with the learned potential PET-OMat", "space_group": "P6_3/mmc", "cell": {"a": 2.814, "c": 10.541}, "sites": [["Ir", "4f", "1/3", "2/3", 0.6125], ["B", "2c", "1/3", "2/3", 0.25]]}}, "notes_on_the_results": {"notes": ["Another structure of this formula, one from our own calculations in space group P2_1/m, lies 47 meV per atom below the crystal. That structure has a formation energy of −0.202 eV per atom and 12.4 Å³ per atom, and is listed with 6 atoms in its primitive cell. On its own mesh of k-points, that structure's gap is zero in r²SCAN.", "No lower state came from starting with parallel or opposed spins. The first, coarse run had moments, which died in the relaxation."]}, "run_times": {"relaxation_and_ground_state": ["The learned potential PET-MAD, first guess at the structure, which DFT may not use (6 atoms): 12 s on 4 vCPUs (AMD EPYC).", "Our DFT code, r²SCAN single point, 12 runs: from 4 s (6 atoms, 676 k-points, light settings) to 54 s (12 atoms, 392 k-points, spin-polarised, light settings) on 4 vCPUs, summing to 2.9 min.", "Our DFT code, r²SCAN relaxation, 3 runs (6 atoms): from 13 s (1,620 k-points, 5 steps) to 23 s (676 k-points, spin-polarised, 7 steps) on 4 vCPUs, summing to 52 s.", "Our DFT code, r²SCAN single point with band energies (6 atoms, 784 k-points, bands at 244 k-points): 4 s on 16 vCPUs (AMD EPYC).", "Our DFT code, r²SCAN single point with density of states (6 atoms, 363 k-points, 2,904-point k-mesh for the density of states): 8 s on 4 vCPUs (Intel Xeon 6975P-C).", "Our DFT code, r²SCAN+SOC single point with density of states (6 atoms, 363 k-points, 2,904-point k-mesh for the density of states): 29 s on 4 vCPUs (Intel Xeon 6975P-C).", "Together these used 19 vCPU-minutes."]}}